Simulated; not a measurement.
{"formula": "TaN", "space_group": "P-62m", "property": "dilute substitutional solute", "of": {"solute": "Sb"}, "method": {"name": "r²SCAN supercell, relaxed in a fixed cell and corrected for its strain", "program": "dft", "known_error": "In pure non-magnetic metals, plain r²SCAN missed 22 measured heats of solution by 0.13 eV on average and up to 0.5, 32 changes of volume by 0.6 Å³ and up to 3.8, with transition metals' the worst, and 18 bindings with a vacancy by 0.07 eV and up to 0.2, and all three heats at saturation were 0.3 to 0.7 eV too high; no compound was checked."}, "notes": ["One atom of Sb took the place of one of Ta or N in a supercell of 72 atoms that repeats every 10.2 Å, and the atoms were relaxed in the fixed cell. Each of three unlike sites was calculated.", "No site between the atoms was calculated. Each relaxation kept its starting symmetry, so a lower form with less would have been missed. Zero-point motion and the entropy of vibrations are left out.", "An element's sites are numbered in the order in which the structure lists them.", "The values leave out spin–orbit coupling."], "structure": {"cell": {"a": 5.201, "c": 2.908}, "sites": [["Ta", "1a", 0, 0, 0], ["Ta", "2d", "1/3", "2/3", 0.5], ["N", "3f", 0.3923, 0, 0]], "relaxed_in": "r²SCAN", "starting_structure": "a measured one from the Crystallography Open Database"}, "values": {"replaces": "Ta", "site": ["Ta", "1a", 0, 0, 0], "heat_of_solution_from_its_element_eV": 3.12, "chemical_potential_of_the_replaced_atom_for_that_heat_from_its_element_eV": -1.69, "heat_of_solution_at_saturation_eV": 3.12, "change_of_volume_Å3_per_solute_atom": 4.1}, "ground_state": {"method": "r²SCAN", "program": "dft", "energy_above_hull_meV_per_atom": 0, "magnetic_order": "none"}, "notes_on_the_results": {"notes": ["Its heat of solution on Ta1 is 3.12 eV, counted from rhombohedral Sb (space group R-3m). That is for the growth of the host that favours the solute most, with a chemical potential, counted from the element at 0 K, of −1.69 eV for Ta, in equilibrium with N₂ gas at 1000 K and 1 bar. It would be 5.47 eV on Ta2 and 8.88 eV on N, in the growth that favours each. None of the compounds of Sb that were calculated would form first in that growth, so the heat at saturation is the same. The higher that is, the less dissolves.", "Relaxing moves the nearest atoms: 3 N by 0.16 Å outwards on average. By the cell's stress and the host's bulk modulus, each atom of Sb would swell the crystal by 4.1 Å³, or 36% of a mean atom's volume. For the fixed cell's strain, 0.01 eV has been taken off its energy there. No moment was put on the solute."]}, "run_times": {"this_property": ["Choice of a supercell: 3 s on 16 vCPUs (Intel Xeon).", "r²SCAN single point, 3 runs (6 atoms, 2,592 k-points): 24 to 29 s each on 4 vCPUs (AMD EPYC), summing to 80 s.", "r²SCAN single point, 6 runs (72 atoms): from 44 s (3×3×3 k-mesh, spin-polarised) to 4.1 min (6×6×6 k-mesh) on 16 vCPUs, summing to 13 min.", "r²SCAN relaxation in a fixed cell, 6 runs (72 atoms, 3×3×3 k-mesh): from 45 s (5 steps) to 88 s (8 steps) on 16 vCPUs (AMD EPYC), summing to 6.3 min.", "Together these used 5.3 vCPU-hours.", "Its runs, timed or not, include those on the perfect crystal, but not any shared ones behind its elements' energies and its competing phases."]}}